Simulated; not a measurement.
{"subject": "Diffusion of one W adatom on two layers of pseudomorphic Ru on Ir(111)", "series": ["Adatoms on two layers of pseudomorphic Ru on Ir(111), in which the adatom changes", "W adatoms on Ir(111), with a pseudomorphic cap beneath them, in which the cap changes"], "substrate": "The cell has Ir₄₈Ru₃₂ and one adatom, in 10.84 × 10.84 Å at 60°, and is 24.4 Å high. It was cut from the fcc crystal (a = 3.834 Å in r²SCAN+rVV10), with close-packed rows along x, and its lowest 32 atoms are held. The added element's arrangement is a chosen model, begun on the sites that continue the metal's own stacking, and wasn't compared with others, such as mixed, clustered or misfitted ones. The clean slab was relaxed in each semilocal method, also from one random shake, which found nothing lower by over 0.02 eV. No other reconstruction was tried, whatever the real face does.", "method": {"r²SCAN+rVV10": "Plane-wave PAW in the DFT code, with a cutoff of 570 eV (the middle of a smooth one), 3 × 3 k-points centred on Γ, Gaussian smearing of 0.15 eV extrapolated to zero, and a dipole correction. Sites and saddles were run without spin, unless a test of each found a lower magnetic state. Each site and saddle is converged to 0.03 eV/Å on DFT's own forces, and each saddle's DFT curvature along its path is negative or nearly zero, unless a doubt says otherwise. Forces had an SCF tolerance of 1e-6 eV an atom, which is looser than the default. Each energy had the default, and the program's search for lower electronic states.", "PBEsol": "Converged in the same way at its own lattice constant (-0.1%), with a cutoff of 420 eV. Its points began at r²SCAN+rVV10's, and it had no search of its own for other sites or paths.", "RPBE": "Converged in the same way at its own lattice constant (+1.4%), with a cutoff of 420 eV. Its points began at r²SCAN+rVV10's, and it had no search of its own for other sites or paths.", "search": "The learned potential PET-MAD-S v1.6.0, corrected to this case's 13 r²SCAN+rVV10 points, proposed the structures. From 6 unlike places it found 2 sites and traced 2 paths between sites, and 1 exchange with one surface atom, of which DFT followed the lowest if it came within about 0.6 eV of the hops. Every energy here is DFT's, but which sites a saddle joins, and the stability of each point in other directions, rest on that corrected potential. An exchange that DFT didn't follow can still end far below the adatom's lowest site.", "left_out": "The energies have no zero-point or thermal part, and no spin–orbit coupling. The cell is neutral, and the surface has no defects but those named."}, "known_errors": ["No measurement on a strained, capped, alloyed or partly covered metal was compared. Against 87 measured barriers on flat faces, mostly of metals, r²SCAN+rVV10's median error is 26% (0.08 eV), more often too high than too low, which misses our mark of 20%. Between cases that share an adatom or a substrate and differ by over 0.1 eV, it has the right order in 169 of 186 pairs, with a mean error of 47% of the mean difference. The measurements have errors too, and those of different laboratories sometimes differ severalfold. On the 67 that all three have, the median errors are 25% in r²SCAN+rVV10, 26% in PBEsol and 19% in RPBE.", "Against 26 measured adsorption energies of metal atoms, nearly all on metals, r²SCAN+rVV10's median error is 26% (0.53 eV; always guessing the measured median gives 15%), and it binds too strongly in 21. That misses our mark of 10%.", "A harder search from other starts, begun on another potential, was made for 24 random cases of this sort. It changed none of 31 barriers by over 0.03 eV, and 2 more had a value in only one of the searches. Rearranged structures are only met by chance, and it met one over 0.1 eV below the usual search's lowest in 1 of those cases. In one its lowest site was 1.6 eV (20%) higher.", "In 15 random cases on flat metals, two more layers with a finer k-mesh and more vacuum changed barriers by a mean of 0.01 eV (2% of their mean size) and at most 0.03 eV, and adsorption energies by a mean of 0.04 eV (1% or less of their mean size) and at most 0.14 eV. In 1 case the larger cell gave no barrier. In one more the two cells' lowest sites were unlike structures, 2.8 eV apart.", "In 11 random cases on flat metals, a wider cell changed barriers by a mean of 0.01 eV (3% of their mean size) and at most 0.07 eV, and adsorption energies by a mean of 0.04 eV (1% of their mean size) and at most 0.11 eV. In one more the two cells' lowest sites were unlike structures, 1.1 eV apart."], "meanings": "An adsorption energy is from the clean slab and the free atom, and is negative where the atom binds. A barrier for hopping is the highest saddle on the lowest route that was found from the adatom's lowest site to a copy of it, less that site's energy. A structure counts as rearranged, and not as a site, if an atom of the slab has left its place, or if the adatom lies over 2 Å below where it would touch the slab from above (by covalent radii).", "doubts": ["Some of these results are doubtful; see the notes after them."], "energies_eV": {"barrier for hopping, in the easiest direction": {"r²SCAN+rVV10": 0.61, "PBEsol": 0.609, "RPBE": 0.57}, "adsorption energy": {"r²SCAN+rVV10": -6.83, "PBEsol": -7.688, "RPBE": -6.304}}, "agreement_between_methods": ["The barrier for hopping spans 0.040 eV among these 3 methods, or 7% of their mean size.", "The adsorption energy spans 1.384 eV among these 3 methods, or 20% of their mean size.", "They agree on the sign of each energy that more than one of them gives."], "rates_per_second": {"about": "At 25, 100, 250 and 400 °C, for crossing one copy of that saddle from the site that its barrier counts from, by transition-state theory with no tunnelling or recrossing. Every method takes r²SCAN+rVV10's prefactors, which treat the adatom alone, on a held slab, as a quantum harmonic oscillator. The prefactors haven't been checked against measurements, and an error of 0.1 eV in a barrier changes a rate 49-fold at 25 °C and 5.6-fold at 400 °C.", "hopping, in the easiest direction": {"prefactor": "2.4e12, 2.4e12, 2.4e12, 2.4e12 (from vibrations of 2.9, 2.9 and 5.8 THz at the site, and 3.7 and 5.5 THz across the saddle)", "r²SCAN+rVV10": "1.2e2, 1.4e4, 3.1e6, 6.4e7", "PBEsol": "1.2e2, 1.4e4, 3.2e6, 6.5e7", "RPBE": "5.5e2, 4.7e4, 7.6e6, 1.3e8", "fastest_over_slowest": "4.7, 3.5, 2.4, 2"}}, "routes_in_r²SCAN+rVV10": {"barrier for hopping, in the easiest direction": "Routes of this height span the whole plane. On the corrected potential one of them has 2 moves, of 1.6 and 1.6 Å, and advances by (-2.7, 0.0) Å."}, "sites_and_saddles_in_r²SCAN+rVV10": {"lowest site": {"place": "an hcp hollow (above an atom of the second layer)", "nearest_neighbours_A": "3 Ru at 2.34", "height_over_the_clean_slab's_outermost_atom_A": 1.67, "most_displaced_atom_of_the_slab": "Ru, by 0.15 Å", "adatom's_Bader_charge_e": 0.48, "adatom's_Hirshfeld_moment_muB": 0.0, "change_in_the_work_function_eV": -0.54, "atoms_around_the_adatom_A": "W 0.00 0.00 0.00; Ru 0.00 -1.70 -1.60; Ru 1.47 0.85 -1.61; Ru -1.47 0.85 -1.60; Ru 2.73 -1.58 -1.66; Ru 0.00 3.15 -1.66; Ru -2.73 -1.58 -1.66; Ru 0.00 0.00 -3.76"}, "saddle of the hop": {"energy_over_the_lowest_site_eV": 0.61, "place": "0.3 Å from a bridge", "nearest_neighbours_A": "2 Ru at 2.26, 1 Ru at 2.59", "height_over_the_clean_slab's_outermost_atom_A": 1.65, "most_displaced_atom_of_the_slab": "Ru, by 0.22 Å", "adatom's_Bader_charge_e": 0.46, "adatom's_Hirshfeld_moment_muB": 0.0, "change_in_the_work_function_eV": -0.49, "adatom's_rough_share_of_the_motion_along_the_path": 0.85, "atoms_around_the_adatom_A": "W 0.00 0.00 0.00; Ru 1.57 -0.25 -1.61; Ru -1.57 -0.25 -1.61; Ru 0.00 2.10 -1.51; Ru 0.00 -2.63 -1.59; Ru 2.73 2.10 -1.63; Ru -2.73 2.10 -1.63; Ru 0.00 -1.04 -3.70; Ru 2.73 -2.64 -1.65; Ru -2.73 -2.64 -1.65; Ru -1.34 1.31 -3.70; Ru 1.34 1.31 -3.70"}, "other site 1": {"energy_over_the_lowest_site_eV": 0.523, "place": "an fcc hollow (above no atom of the second layer)", "nearest_neighbours_A": "3 Ru at 2.33", "height_over_the_clean_slab's_outermost_atom_A": 1.69, "most_displaced_atom_of_the_slab": "Ru, by 0.18 Å", "adatom's_Bader_charge_e": 0.52, "adatom's_Hirshfeld_moment_muB": 0.0, "change_in_the_work_function_eV": -0.47, "atoms_around_the_adatom_A": "W 0.00 0.00 0.00; Ru 1.48 -0.85 -1.58; Ru -1.48 -0.85 -1.58; Ru 0.00 1.71 -1.58; Ru 2.73 1.58 -1.67; Ru 0.00 -3.16 -1.67; Ru -2.73 1.58 -1.67; Ru 1.35 0.78 -3.75; Ru 0.00 -1.56 -3.75; Ru -1.35 0.78 -3.75"}}, "clean_surface": {"work_function_eV": {"r²SCAN+rVV10": 4.96, "PBEsol": 4.99, "RPBE": 4.68}, "top_layer's_d_band_centre_from_the_Fermi_level_eV": {"r²SCAN+rVV10": {"Ru": -1.55}}}, "free_atom": {"moment_muB": {"r²SCAN+rVV10": 6.0, "PBEsol": 6.0, "RPBE": 6.0}, "note": "Each is that method's lowest state, while the real atom has 4 unpaired electrons (by ASE's table)."}, "notes_on_the_results": {"doubts": ["For the lowest site, saddle of the hop and other site 1, the program warned in r²SCAN+rVV10 that it couldn't rule out a lower magnetic state."]}, "run_times": ["r²SCAN+rVV10 relaxation of a bulk metal in the DFT code (1 atoms): 12 s on 8 vCPUs (AMD EPYC).", "r²SCAN+rVV10 relaxation of a clean slab (80 atoms): 1,291 s on 16 vCPUs (AMD EPYC).", "search for sites and paths on the learned potential PET-MAD-S v1.6.0 (81 atoms): 290 s on 8 vCPUs (AMD EPYC).", "r²SCAN+rVV10 single points that steer the search in the DFT code, 2 runs (81 atoms): 25 to 27 s each on one H100.", "search for sites and paths on the learned potential PET-MAD-S v1.6.0, corrected to the DFT points so far, 2 runs (81 atoms): 167 to 207 s each on 8 vCPUs (AMD EPYC, Intel Xeon).", "r²SCAN+rVV10 points that settle a minimum, and its search for lower states, in the DFT code, 2 runs (81 atoms): 107 to 118 s each on one H100.", "r²SCAN+rVV10 points that settle a saddle, and its search for lower states, in the DFT code (81 atoms): 116 s on one H100.", "r²SCAN+rVV10 single point of a clean slab, with the search for lower states, in the DFT code (80 atoms): 4,063 s on 16 vCPUs (Intel Xeon).", "r²SCAN+rVV10 states of a free atom in the DFT code (1 atoms): 43 s on 8 vCPUs (AMD EPYC).", "r²SCAN+rVV10 single points for the adatom's vibrations in the DFT code, 2 runs (81 atoms): 30 to 31 s each on one H100.", "PBEsol relaxation of a bulk metal in the DFT code (1 atoms): 8 s on 8 vCPUs (AMD EPYC).", "PBEsol relaxation of a clean slab, 2 runs (80 atoms): 29 to 269 s each on 16 vCPUs (AMD EPYC).", "PBEsol single point of a clean slab, with the search for lower states, in the DFT code (80 atoms): 365 s on 16 vCPUs (Intel Xeon).", "PBEsol states of a free atom in the DFT code (1 atoms): 13 s on 8 vCPUs (AMD EPYC).", "PBEsol points that settle a minimum, and its search for lower states, in the DFT code (81 atoms): 34 s on one H100.", "PBEsol points that settle a saddle, and its search for lower states, in the DFT code (81 atoms): 47 s on one H100.", "RPBE relaxation of a bulk metal in the DFT code (1 atoms): 9 s on 8 vCPUs (AMD EPYC).", "RPBE relaxation of a clean slab, 2 runs (80 atoms): 22 to 289 s each on 16 vCPUs (AMD EPYC).", "RPBE single point of a clean slab, with the search for lower states, in the DFT code (80 atoms): 307 s on 16 vCPUs (AMD EPYC).", "RPBE states of a free atom in the DFT code (1 atoms): 13 s on 8 vCPUs (AMD EPYC).", "RPBE points that settle a minimum, and its search for lower states, in the DFT code (81 atoms): 36 s on one H100.", "RPBE points that settle a saddle, and its search for lower states, in the DFT code (81 atoms): 44 s on one H100."]}